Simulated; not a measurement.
{"formula": "Ba5P3", "space_group": "P6_3/mcm", "property": "effective masses", "method": {"name": "r²SCAN+rVV10 without spin–orbit coupling or phonons, as the bare bands' conductivity masses, averaged over each edge's carriers at 300 K", "program": "The DFT code and BoltzTraP2 26.3.1", "known_error": "We have no test on magnets, whose masses depend strongly on the functional."}, "notes": ["A carrier's mass is the harmonic mean over directions.", "The distance to the next band is the least at one k-point, among the states within 0.1 eV of the edge.", "The masses are averaged over magnetic domains.", "The moments are held in their order, which a real crystal may have lost at 300 K. Another order, even of nearly the same energy, can halve or double a heavy mass.", "The remaining notes are on the crystal's structure and ground state.", "r²SCAN+rVV10 can choose the wrong magnetic order, or give one to a crystal that really has none."], "values": {"electron_mass_mₑ": 0.67, "electron_masses_by_direction_mₑ": {"in the ab plane": 1.4, "along c": 0.33}, "electron_density_of_states_mass_mₑ": 1.6, "effective_density_of_conduction_states_at_300_K_per_cm3": 5e+19, "distance_to_the_next_conduction_band_of_its_spin_eV": 0.02, "hole_mass_mₑ": 2.4, "hole_masses_by_direction_mₑ": {"in the ab plane": 1.7, "along c": 14}, "hole_density_of_states_mass_mₑ": 5.8, "effective_density_of_valence_states_at_300_K_per_cm3": 3.5e+20, "distance_to_the_next_valence_band_of_its_spin_eV": 0.0}, "structure": {"cell": {"a": 9.258, "c": 7.534}, "sites": [["Ba", "4d", "1/3", "2/3", 0], ["Ba", "6g", 0.2583, 0, 0.25], ["P", "6g", 0.6072, 0, 0.25]], "relaxed_in": "r²SCAN+rVV10", "starting_structure": "a calculated one from the Alexandria database"}, "ground_state": {"method": "r²SCAN+rVV10", "program": "dft", "energy_above_hull_meV_per_atom": 0, "magnetic_order": "antiferromagnetic", "kind_of_order_is_decided_in_this_method": false}, "notes_on_the_results": {"notes": ["The magnetic cell is twice as large as the crystal's primitive cell. That folds the bands, so the next band can be the same one, brought from another wavevector.", "The remaining notes are on the crystal's structure and ground state.", "Each spin is spread over several atoms or lies between them. The spin density's absolute value adds up to 0.89 μB per formula unit, and the moments within atomic spheres, without their signs, to 0.09. The state that counts as parallel spins has a net moment of 1.00 μB per formula unit.", "In a separate calculation of its elastic constants, with parallel spins, a strained cell relaxed to 7 meV per atom below this state, so the crystal would distort."]}, "run_times": {"this_property": ["r²SCAN+rVV10 single point with band energies, 6 runs (32 atoms, 48 k-points, spin-polarised): from 5.6 min (bands at 12 k-points) to 9.9 min (bands at 320 k-points) on 16 vCPUs (Intel Xeon), summing to 46 min.", "r²SCAN+rVV10 single point with band energies (32 atoms, 48 k-points, bands at 2 k-points, spin-polarised): 4.1 min on 4 vCPUs (Intel Xeon).", "BoltzTraP2, band interpolation and Boltzmann transport (32 atoms, 14 bands, 572 irreducible k-points): 7 s on 4 vCPUs (Intel Xeon).", "Together these used 12 vCPU-hours."]}}